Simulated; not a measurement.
{"formula": "SrBi2Nb2O9", "space_group": "Cmc2_1", "property": "Seebeck coefficient against doping and temperature", "of": {"carriers": "electrons"}, "method": {"name": "Boltzmann equation at a constant relaxation time, on HSE06's bands with spin–orbit coupling, as our own script fitted them to its levels and r²SCAN's", "program": "The DFT code and BoltzTraP2 26.3.1", "known_error": "In our only tests with gaps over 1 eV in r²SCAN, on three oxides and TiCoSb, whose gaps reach 2.2 eV, it fell short of all 14 measured coefficients, typically by a third."}, "notes": ["BoltzTraP2 interpolated the bands from 202 k-points that symmetry leaves distinct, and misses further points near the edges by about 2 meV.", "Each mass is that of one parabolic band with as many electrons and the same conductivity or Seebeck coefficient.", "While one sign of carrier conducts, the coefficient depends on how the relaxation time changes with energy, and not on its length. The second set of values has scattering in proportion to the density of states, which in doped crystals missed measurements by more, nearly always falling short, and sometimes had the wrong sign.", "The highest power factor is sought among the dopings of 10¹⁷ to 10²¹ per cm³ that give the coefficient the carriers' own sign, and leave the Fermi level within 0.5 eV of the gap.", "Doping only moves the Fermi level in the static crystal's bands, which is crude at 10²¹ per cm³. Phonon drag and polarons are left out, and whether the crystal can be so doped or so heated isn't calculated."], "caution": "Some of these results are doubtful; see the notes after them.", "values": {"net_doping_per_cm3": [1e+18, 1e+19, 1e+20, 1e+21], "seebeck_coefficient_microvolt_per_K": {"300 K": [-552, -355, -168, -32], "600 K": [-628, -430, -234, -67], "900 K": [-670, -472, -275, -98]}, "seebeck_coefficient_with_scattering_by_density_of_states_microvolt_per_K": {"300 K": [-511, -315, -139, -12], "600 K": [-600, -402, -211, -34], "900 K": [-640, -442, -246, -56]}, "seebeck_coefficient_by_axis_microvolt_per_K": {"a": {"300 K": [-456, -260, -90, -169], "600 K": [-594, -399, -231, -201], "900 K": [-763, -567, -389, -240]}, "b": {"300 K": [-554, -357, -168, -34], "600 K": [-629, -431, -235, -68], "900 K": [-672, -473, -276, -98]}, "c": {"300 K": [-552, -355, -167, -31], "600 K": [-627, -429, -233, -66], "900 K": [-669, -471, -274, -97]}}, "conductivity_over_relaxation_time_1e18_per_ohm_m_s": {"300 K": [0.031, 0.31, 3.0, 28], "600 K": [0.03, 0.3, 3.0, 27], "900 K": [0.029, 0.29, 2.8, 26]}, "conductivity_over_relaxation_time_by_axis_1e18_per_ohm_m_s": {"a": {"300 K": [0.00022, 0.002, 0.012, 0.095], "600 K": [0.00011, 0.0011, 0.0095, 0.17], "900 K": [0.00013, 0.0013, 0.013, 0.24]}, "b": {"300 K": [0.038, 0.38, 3.8, 35], "600 K": [0.037, 0.37, 3.7, 35], "900 K": [0.036, 0.36, 3.6, 33]}, "c": {"300 K": [0.054, 0.54, 5.3, 47], "600 K": [0.052, 0.52, 5.1, 46], "900 K": [0.05, 0.5, 4.9, 44]}}, "fermi_level_above_the_conduction_band_bottom_eV": {"300 K": [-0.1, -0.04, 0.03, 0.25], "600 K": [-0.26, -0.14, -0.01, 0.24], "900 K": [-0.43, -0.25, -0.06, 0.23]}, "conductivity_mass_in_electron_masses": {"300 K": [0.92, 0.92, 0.93, 1.0], "600 K": [0.95, 0.95, 0.95, 1.0], "900 K": [0.98, 0.98, 0.99, 1.1]}, "seebeck_mass_in_electron_masses": {"300 K": [1.6, 1.6, 1.6, 1.1], "600 K": [1.4, 1.4, 1.4, 1.1], "900 K": [1.3, 1.3, 1.3, 1.2]}, "highest_power_factor_over_relaxation_time_1e10_W_per_m_K2_s": {"300 K": 8.6, "600 K": 18, "900 K": 29}, "doping_at_that_power_factor_per_cm3": {"300 K": 1e+20, "600 K": 2e+20, "900 K": 4e+20}, "seebeck_coefficient_at_that_power_factor_microvolt_per_K": {"300 K": -148, "600 K": -162, "900 K": -162}, "gap_of_these_bands_eV": 3.67}, "structure": {"cell": {"a": 24.981, "b": 5.573, "c": 5.591}, "sites": [["Sr", "4a", 0, 0.25, 0], ["Bi", "8b", 0.1998, 0.2188, 0.078], ["Nb", "8b", 0.0835, 0.2504, 0.4966], ["O", "4a", 0, 0.297, 0.4636], ["O", "8b", 0.0675, 0.0188, 0.7378], ["O", "8b", 0.0847, 0.4754, 0.1987], ["O", "8b", 0.1567, 0.1833, 0.4613], ["O", "8b", 0.2501, 0.479, 0.2829]], "relaxed_in": "r²SCAN", "starting_structure": "a calculated one from the Materials Project"}, "ground_state": {"method": "r²SCAN", "program": "dft", "energy_above_hull_meV_per_atom": 0, "magnetic_order": "none"}, "notes_on_the_results": {"notes": ["The bands are r²SCAN's, corrected by a fit to HSE06's own levels at 48 k-points. Near the edges the fit misses a point that is left out of it by about 19 meV, on average.", "The bands have a gap of 3.67 eV, against a gap of 2.84 eV in r²SCAN with spin–orbit coupling.", "Within 0.3 eV of their bottom, the conduction bands have minima at Γ (one valley), at Γ (one valley, 0.04 eV higher) and at a point near k = (1, 0.08, 0) (2 valleys, in one spin–orbit branch, 0.28 eV higher). Here k is in the reciprocal axes of the conventional cell. Near the valence band's top the fit misses one of HSE06's own levels by 84 meV. Valleys with a barrier of under 15 meV between them count as one. Where the coupling parts the spins, a valley that is named for a point may lie beside it.", "The values without an axis are for grains of all orientations side by side. It can conduct under 5% as well along a as it does at best, so the coefficient there is of little use.", "The remaining notes are on the crystal's structure and ground state.", "Without spin–orbit coupling, a wide gap in r²SCAN of an oxide of Bi is typically within about 10% of the measured edge of absorption."]}, "run_times": {"this_property": ["r²SCAN+SOC single point with band energies, 7 runs (28 atoms, 36 k-points): from 51 s (bands at 27 k-points) to 86 s (bands at 51 k-points) on 16 vCPUs, summing to 7.5 min.", "Gaussian-process model of a hybrid's correction to the bands, 4 runs: 1 to 4 s each on 4 vCPUs (AMD EPYC), summing to 10 s.", "HSE06+SOC single point with band energies, 7 runs (28 atoms, 15 k-points, bands at 6 k-points, light settings): 2.2 to 2.8 min each on 32 vCPUs (AMD EPYC), summing to 17 min.", "BoltzTraP2, band interpolation and Boltzmann transport (28 atoms, 44 bands, 202 irreducible k-points): 10 s on 4 vCPUs (AMD EPYC).", "BoltzTraP2, band interpolation and search for valleys (28 atoms, 44 bands, 202 irreducible k-points): 4 s on 4 vCPUs (AMD EPYC).", "Together these used 11 vCPU-hours."]}}